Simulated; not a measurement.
{"title": "On Ni(111) with an adatom, one Ni atom takes 3 PF₃", "sort": "ligands on a metal's adatom", "process": "A model of a step in thermal atomic layer etching. Materials and reagents are varied systematically, so this pair needn't be a known or workable etch.", "surface": "Ni(111) with an adatom. The reacting atom is the added Ni. It starts with 3 Ni as neighbours.", "notation": "Each energy is that of its equation's right side less the left, so it's negative where energy is released. What isn't in square brackets is a gas.", "series": [{"series": "On metals with an adatom, a metal atom takes 3 PF₃", "what_changes": "the surface", "here": "Ni(111) with an adatom"}, {"series": "On a face-centred cubic metal's (111) face with an adatom, a metal atom takes 3 PF₃", "what_changes": "the metal", "here": "Ni"}, {"series": "On Ni(111) with an adatom, one Ni atom takes one PF₃ after another", "what_changes": "their number", "here": 3}], "method": {"slab": "The slab was cut from the crystal at r²SCAN+rVV10's lattice, with 3 atomic layers, of which the lowest is held at the bulk's places. One further atom sits where the crystal would go on. For this record DFT relaxed all but the 25 held atoms of the slab's 76 (Ni₇₆), in a periodic cell of 12.25 by 12.25 Å at 60° (1.30 nm²) that is 25 Å high.", "dft": "Plane-wave PAW DFT in our DFT code, with a cutoff of 570 eV (around which the plane waves fade out), a 3×3 mesh of k-points centred on Γ, Gaussian smearing of 0.1 eV and a dipole correction. Each gas is one molecule in a box, at the same cutoff. Structures were converged on r²SCAN+rVV10's own forces, to 0.03 eV/Å unless a doubt says otherwise, by our optimiser, in which a learned potential only chooses the next point. Each energy is then a single point with a search for lower electronic states, magnetic ones included. That search keeps the metal's magnetic order.", "search": "Each changed surface was searched with the potential PET-MAD-S 1.6, learned from r²SCAN without spin, with D3(BJ) added, in 144 relaxations from random starts, short hot dynamics and ligands placed anew. The lowest forms were then annealed and ranked again by a second learned potential, for further starts. Only forms in which every ligand is whole and bonded to the reacting atom, and no other metal atom has moved by over 1.6 Å, were counted. Each ligand also had to be no more than 0.3 Å further from the adatom than from the terrace. Molecules' shapes and spins were searched with the learned potential OrbMol-v2. DFT relaxed the lowest one or few of each, and its own lowest is given. A lower form may exist.", "crystal": "The bulk crystal is Ni in the space group Fm-3m, relaxed in r²SCAN+rVV10, with a 23×23×23 mesh of k-points."}, "known_errors": ["This sort of step hasn't been checked against measurements on surfaces.", "A search with twice the effort and another seed led DFT to a form of one of the changed surfaces over 0.1 eV lower in 11 of 46 repeated cases (by up to 1.33 eV). Those repeats were made without any deeper search. On halides, slabs with 1.5 to 2.1 times the atoms changed 12 cases' energies by 0.076 eV on average (2.1% of their mean size), and by at most 0.22. VASP, on the same structures and where it found the same total moments, changed 26 cases' energies by 0.035 eV on average (1.3% of their mean size), and by at most 0.18. A finer k-mesh changed 24 cases' energies by 0.007 eV on average (0.2% of their mean size), and by at most 0.08.", "Molecules and crystals passed our check of the changes between like cases, against measured or tabulated enthalpies, which include the vibrations that these energies lack. r²SCAN+rVV10's mean errors, with their shares of the enthalpies' mean size, were 0.17 eV (5%) for 19 sublimations of halides, 0.10 eV (9%) for 13 gaseous dimers and adducts, 0.31 eV (33%) for 9 gas reactions that each exchange two to four F for Cl (half of it from InF₃ alone) and 0.33 eV (35%) for 4 reactions that form gaseous acetylacetonates. In the first two groups its values mostly lie above the enthalpies. On r²SCAN+rVV10's structures the four shares were 4, 8, 50 and 52% in HSE06-D3(BJ); 11, 10, 39 and 46% in rev-vdW-DF2; 43, 42, 41 and 53% in RPBE; 4, 5, 35 and 24% in ωB97M-V.", "Energies are electronic ones, extrapolated to no smearing, with no zero-point, thermal or entropy terms and no spin–orbit coupling. They hold for this slab and coverage, and the slab's size wasn't varied for this case.", "These are differences between minima. No barrier was calculated, nor any decomposition of the ligands, and each gas is the one written molecule, though some would condense or form larger ones."], "values": [{"quantity": "energy to take up the last ligand", "definition": "[the surface with 2 PF₃ on its Ni atom] + PF₃ → [the surface with 3 PF₃ on its Ni atom]", "eV": {"r²SCAN+rVV10": -1.62, "rev-vdW-DF2": -1.04, "RPBE": -0.23}}, {"quantity": "energy for the atom to leave with its ligands", "definition": "[the surface with 3 PF₃ on its Ni atom] → [the surface without its Ni atom] + Ni(PF₃)₃", "eV": {"r²SCAN+rVV10": 3.1, "rev-vdW-DF2": 2.29, "RPBE": 0.5}}, {"quantity": "energy of the whole removal from this site", "definition": "[the starting surface] + 3 PF₃ → [the surface without its Ni atom] + Ni(PF₃)₃", "eV": {"r²SCAN+rVV10": -2.05, "rev-vdW-DF2": -1.56, "RPBE": -1.37}}, {"quantity": "energy of the whole removal from the bulk crystal", "definition": "[one Ni atom's share of the bulk crystal] + 3 PF₃ → Ni(PF₃)₃", "eV": {"r²SCAN+rVV10": -0.75, "rev-vdW-DF2": -0.42, "RPBE": -0.37}}], "notes": ["In the search for the surface with 2 PF₃ on its Ni atom, the learned potential met a form 0.38 eV below its own lowest, in which a ligand was no longer bonded to the reacting atom, and which DFT didn't calculate. That form was passed over, so the state may be metastable.", "In the search for the surface with 3 PF₃ on its Ni atom, the learned potential met a form 0.94 eV below its own lowest, in which a ligand broke up or bonded to another atom than a metal's, and which DFT didn't calculate. That form was passed over, so the state may be metastable."], "states": {"about": "All of these are r²SCAN+rVV10's, unless a key names another method. An atom's number is its place in the cell, and a bonded neighbour is any atom within about 1.3 times the sum of the covalent radii. Atoms' moments are Hirshfeld's. Where a molecule has no bound empty level, its LUMO is a state of its box. A d band's centre is taken from 10 eV below the Fermi level to 5 eV above. The dipole is the whole cell's, and is positive where its positive end is on top. Numbers differ from state to state. Positions are those of the reacting atom, its ligands and their bonded neighbours, or of the atoms around a vacancy, with the vacuum along +z.", "each": [{"state": "the starting surface", "formula": "Ni₇₆", "bonded_neighbours_Å": {"Ni76": "Ni68 2.29, Ni63 2.29, Ni64 2.29"}, "bonds_that_tie_it_to_the_surface_Å": {"Ni76": [2.29, 2.29, 2.29]}, "bader_charges_e": {"Ni76": 0.11}, "moments_muB": {"cell": 57.76, "Ni76": 0.97}, "work_function_eV": 4.6, "d_band_centres_from_the_fermi_level_eV": {"Ni76": -1.44}, "cell's_moment_by_method_muB": {"r²SCAN+rVV10": 57.8, "rev-vdW-DF2": 52.6, "RPBE": 52.8}, "dipole_e_Å": 0.22, "positions_Å": "Ni63 7.34 4.24 9.96; Ni64 9.81 4.24 9.96; Ni68 8.58 6.38 9.96; Ni76 8.57 4.95 11.76"}, {"state": "the surface with 2 PF₃ on its Ni atom", "formula": "Ni₇₆P₂F₆", "other_starts_relaxed_by_dft_lie_higher_by_eV": [0.0, 0.0, 0.19], "bonded_neighbours_Å": {"Ni76": "P77 2.05, P81 2.05, Ni68 2.30, Ni63 2.30, Ni64 2.67"}, "bonds_that_tie_it_to_the_surface_Å": {"Ni76": [2.3, 2.3, 2.67]}, "ligands'_bonds_to_metal_atoms_Å": ["PF₃: P77–Ni76 2.05", "PF₃: P81–Ni76 2.05"], "rise_from_its_starting_place_Å": 0.09, "bader_charges_e": {"Ni76": -0.01, "P77": 2.43, "P81": 2.44, "sum over the ligands": -0.12}, "moments_muB": {"cell": 57.47, "Ni76": 0.12, "P77": -0.01, "P81": -0.01}, "work_function_eV": 5.06, "d_band_centres_from_the_fermi_level_eV": {"Ni76": -1.98}, "dipole_e_Å": -0.11}, {"state": "the surface with 3 PF₃ on its Ni atom", "formula": "Ni₇₆P₃F₉", "other_starts_relaxed_by_dft_lie_higher_by_eV": [0.0], "bonded_neighbours_Å": {"Ni76": "P81 2.06, P85 2.06, P77 2.06, Ni67 2.47, Ni68 2.47, Ni63 2.47"}, "bonds_that_tie_it_to_the_surface_Å": {"Ni76": [2.47, 2.47, 2.47]}, "ligands'_bonds_to_metal_atoms_Å": ["PF₃: P77–Ni76 2.06", "PF₃: P81–Ni76 2.06", "PF₃: P85–Ni76 2.06"], "rise_from_its_starting_place_Å": 0.26, "bader_charges_e": {"Ni76": -0.04, "P77": 2.41, "P81": 2.4, "P85": 2.41, "sum over the ligands": -0.28}, "moments_muB": {"cell": 57.48, "Ni76": 0.08, "P77": -0.01, "P81": -0.01, "P85": -0.01}, "work_function_eV": 5.06, "d_band_centres_from_the_fermi_level_eV": {"Ni76": -2.8}, "cell's_moment_by_method_muB": {"r²SCAN+rVV10": 57.5, "rev-vdW-DF2": 51.5, "RPBE": 51.9}, "dipole_e_Å": -0.11, "positions_Å": "Ni63 7.35 4.23 10.00; Ni67 6.11 6.37 10.00; Ni68 8.59 6.37 10.00; Ni76 7.35 5.66 12.02; P77 7.36 3.79 12.88; F78 7.36 3.84 14.45; F79 8.55 2.77 12.76; F80 6.17 2.76 12.76; P81 8.98 6.62 12.86; F82 9.28 8.15 12.69; F83 10.45 6.08 12.75; F84 8.93 6.64 14.42; P85 5.72 6.60 12.88; F86 4.25 6.07 12.76; F87 5.43 8.14 12.75; F88 5.76 6.58 14.45"}, {"state": "PF₃", "formula": "PF₃", "bader_charges_e": {"P1": 2.46}}, {"state": "the surface without its Ni atom", "formula": "Ni₇₅", "moments_muB": {"cell": 57.36}, "work_function_eV": 4.89, "dipole_e_Å": 0.0}, {"state": "Ni(PF₃)₃", "formula": "NiP₃F₉", "bonded_neighbours_Å": {"Ni1": "P10 2.06, P6 2.06, P2 2.06"}, "bader_charges_e": {"Ni1": 0.07, "P2": 2.44, "P6": 2.44, "P10": 2.44}, "homo_lumo_gap_eV": {"r²SCAN+rVV10": 2.63}, "positions_Å": "Ni1 7.93 9.40 8.79; P2 8.27 9.60 10.81; F3 8.85 8.42 11.65; F4 7.01 9.92 11.68; F5 9.22 10.71 11.37; P6 7.36 7.57 8.03; F7 8.51 6.61 7.60; F8 6.48 7.46 6.74; F9 6.53 6.57 8.90; P10 8.09 11.03 7.54; F11 7.24 11.13 6.23; F12 9.50 11.28 6.91; F13 7.80 12.47 8.06"}]}, "run_times": ["r²SCAN+rVV10 relaxation in our DFT code, with the learned potential PET-MAD choosing the steps, 8 runs (75 to 88 atoms): 393 to 1,399 s each on 32 vCPUs (AMD EPYC).", "r²SCAN+rVV10 single point in our DFT code, with a search for lower electronic states, 8 runs (75 to 88 atoms): 410 to 863 s each on 32 vCPUs (AMD EPYC).", "rev-vdW-DF2 single point in our DFT code, with a search for lower electronic states, 4 runs (75 to 88 atoms): 137 to 963 s each on 32 vCPUs (AMD EPYC, Intel Xeon).", "RPBE single point in our DFT code, with a search for lower electronic states, 4 runs (75 to 88 atoms): 139 to 238 s each on 32 vCPUs (AMD EPYC).", "search for low forms with the learned potential PET-MAD and D3(BJ), 4 runs (75 to 88 atoms): 1,038 to 1,940 s each on 16 vCPUs (AMD EPYC, Intel Xeon).", "anneals by molecular dynamics, and relaxations with a learned potential, and not DFT, 3 runs (75 to 88 atoms): 114 to 133 s each on one shared H100.", "search for a molecule's low forms with the learned potential OrbMol-v2, 2 runs (5 to 13 atoms): 12 to 23 s each on 8 vCPUs (AMD EPYC, Intel Xeon).", "r²SCAN+rVV10 relaxation of a molecule in our DFT code, with the learned potential OrbMol-v2 choosing the steps, 2 runs (4 to 13 atoms): 17 to 100 s each on 16 vCPUs (AMD EPYC, Intel Xeon).", "r²SCAN+rVV10 single point of a molecule in our DFT code, with a search for lower electronic states (4 atoms): 38 s on 8 vCPUs (AMD EPYC).", "rev-vdW-DF2 single point of a molecule in our DFT code, with a search for lower electronic states (4 atoms): 18 s on 8 vCPUs (AMD EPYC).", "RPBE single point of a molecule in our DFT code, with a search for lower electronic states (4 atoms): 12 s on 8 vCPUs (AMD EPYC).", "r²SCAN+rVV10 single point of a molecule in our DFT code, with a search for lower electronic states (13 atoms): 67 s on 16 vCPUs (Intel Xeon 6975P-C).", "rev-vdW-DF2 single point of a molecule in our DFT code, with a search for lower electronic states (13 atoms): 42 s on 16 vCPUs (AMD EPYC 9755).", "RPBE single point of a molecule in our DFT code, with a search for lower electronic states (13 atoms): 32 s on 16 vCPUs (Intel Xeon).", "r²SCAN+rVV10 single point of the bulk crystal in our DFT code, with a search for lower electronic states (1 atoms): 4 s on 16 vCPUs (AMD EPYC).", "rev-vdW-DF2 single point of the bulk crystal in our DFT code, with a search for lower electronic states (1 atoms): 5 s on 16 vCPUs (AMD EPYC).", "RPBE single point of the bulk crystal in our DFT code, with a search for lower electronic states (1 atoms): 5 s on 16 vCPUs (AMD EPYC)."]}